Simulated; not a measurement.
{"formula": "EuFe2As2", "space_group": "I4/mmm", "property": "magnetic moments under pressure", "method": {"name": "r²SCAN, from cells of slightly less and more volume with the shape and atoms relaxed, at 0 K", "program": "dft", "known_error": "In our tests of r²SCAN on three strongly magnetic metals, the net moment's fall with pressure was within 12% of the measured one in two of them, but three times too small in YFe₂, and in 29 crystals whose d ln m/d ln V was 1 or more, another meta-GGA found no magnetic order in half, and typically differed by a factor of two in the rest."}, "notes": ["The remaining notes are on the crystal's structure and ground state.", "r²SCAN can make the volume of a compound of divalent Eu 5% too small.", "r²SCAN puts europium's filled 4f states too high, which often closes a gap.", "In square sheets of Fe in tetrahedra, r²SCAN gives moments that are too large, and often a gap. Real crystals with such sheets are mostly metals, with smaller moments or, as in FeSe and LiFeAs, no magnetic order.", "r²SCAN can give a metal moments that are too large, or that the real one lacks, and can choose the wrong order."], "caution": "The crystal's structure or ground state is in some doubt; see the notes after the results.", "values": {"log_moment_slope_with_log_volume": 0.32, "hydrostatic_bulk_modulus_GPa": 59.7}, "measured": ["Measured: bulk modulus 39.3 GPa (tetragonal, powder, 300 K, high-pressure XRD)."], "structure": {"cell": {"a": 3.932, "c": 12.344}, "sites": [["Eu", "2a", 0, 0, 0], ["Fe", "4d", 0, 0.5, 0.25], ["As", "4e", 0, 0, 0.3648]], "relaxed_in": "r²SCAN", "starting_structure": "a measured one from the Crystallography Open Database"}, "ground_state": {"method": "r²SCAN", "program": "dft", "energy_above_hull_meV_per_atom": 0, "magnetic_order": "antiferromagnetic"}, "notes_on_the_results": {"notes": ["With 2% less and more volume (steps of 0.02 in ln V), and the shape and atoms relaxed, in the same magnetic order, the pressure changes by +1.24 and −1.15 GPa, which is a bulk modulus of 59.7 GPa. Each 1% of volume changes a by 0.24% and c by 0.53%.", "The integral of the spin density's size, which is 2.63 μB per atom, changes by −0.65% when squeezed and by +0.61% when stretched, so d ln m/d ln V is 0.32.", "The remaining notes are on the crystal's structure and ground state.", "In its magnetic order, a distortion strains the crystal by up to 2.0%, which is averaged out in the structure that is given."]}, "run_times": {"this_property": ["r²SCAN relaxation in a fixed cell, 9 runs (10 atoms, 490 k-points, spin-polarised): from 23 s (1 step) to 51 s (3 steps) on 16 vCPUs (AMD EPYC), summing to 5.9 min."]}}